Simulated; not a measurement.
{"formula": "CsCr(SeO4)2", "space_group": "P-3", "property": "relaxed structure and formation energy", "method": {"name": "r²SCAN", "program": "dft", "known_error": "On oxides and halides in our tests, it missed measured formation enthalpies by 0.07 eV per atom and volumes by 1% on average. Its competing phases and elements may have used any of our builds. Put on one zero, their energies agreed within 0.13 meV per atom in nine of ten, but about one magnetic run in fifty ended in another state."}, "notes": ["A learned potential took the relaxation's first steps, and DFT finished it. No distortion of lower symmetry was looked for, except any that an order of spins or orbitals brings, so the crystal may be unstable against one.", "The hull is built from a list of measured and predicted phases of these elements, in the same method. Most of those were relaxed by a learned potential and then loosely by DFT, which in a few left the potential's cell as it was.", "In our tests the cohesive energies of 22 transition metals missed by 0.4 eV per atom on average, and a compound carries its elements' errors in proportion.", "A label such as O1 counts that element's sites, in the structure's order.", "Its gap is called direct or indirect in the zone of the magnetic cell, which is twice as large as the crystal's primitive cell and folds its bands.", "r²SCAN can choose the wrong magnetic order, or give one to a crystal that really has none."], "caution": "Some of these results are doubtful; see the notes after them.", "structure": {"cell": {"a": 4.991, "c": 9.086}, "sites": [["Cs", "1a", 0, 0, 0], ["Cr", "1b", 0, 0, 0.5], ["Se", "2d", "1/3", "2/3", 0.3137], ["O", "2d", "1/3", "2/3", 0.1356], ["O", "6g", 0.0369, 0.3349, 0.3709]], "relaxed_in": "r²SCAN", "before_relaxation": {"source": "a calculated one, made by putting other elements into a structure from the Materials Project or the Crystallography Open Database and relaxing it with the learned potential PET-OMat", "space_group": "P-3", "cell": {"a": 5.085, "c": 9.256}, "sites": [["Cs", "1a", 0, 0, 0], ["Cr", "1b", 0, 0, 0.5], ["Se", "2d", "1/3", "2/3", 0.3131], ["O", "2d", "1/3", "2/3", 0.1351], ["O", "6g", 0.0378, 0.3344, 0.3696]]}}, "values": {"formation_energy_eV_per_atom": -1.321, "energy_above_hull_meV_per_atom": 0, "cohesive_energy_eV_per_atom": 3.98, "band_gap_eV": 2.85, "gap_is_direct": true, "least_direct_gap_eV": 2.85, "density_g_per_cm3": 3.99, "volume_Å3_per_atom": 16.33, "magnetic_order": "antiferromagnetic", "kind_of_order_is_decided_in_this_method": true, "net_moment_μB_per_formula_unit": 0.0, "dimensions_of_bonding": 3, "is_polar": false, "nearest_neighbours_Å": {"Se–O": 1.62, "Cr–O": 1.97, "Cs–O": 3.13}, "neighbours": {"Cs": "12 O (6 at 3.13 and 6 at 3.73 Å)", "Cr": "6 O at 1.97 Å [CrO₆ octahedron]", "Se": "4 O (1 at 1.62 and 3 at 1.66 Å) [SeO₄ tetrahedron]", "O1": "1 Se at 1.62 Å and 3 Cs at 3.13 Å", "O2": "1 Se at 1.66 Å, 1 Cr at 1.97 Å (Se–O–Cr 134°) and 1 Cs at 3.73 Å"}, "shortest_distances_of_other_pairs_Å": {"Cs–Se": 4.05}, "lowest_mixture_of_other_formulas": [{"formula": "SeO2", "space_group": "P4_2/mbc", "share_of_atoms": 0.333, "formation_energy_eV_per_atom": -0.705, "structure_is_from": "the Materials Project"}, {"formula": "CsCr3O8", "space_group": "C2/m", "share_of_atoms": 0.333, "formation_energy_eV_per_atom": -2.076, "structure_is_by_analogy": true}, {"formula": "Cs2Se2O7", "space_group": "C2/c", "share_of_atoms": 0.306, "formation_energy_eV_per_atom": -1.216, "structure_is_by_analogy": true}, {"formula": "O2", "space_group": "C2/m", "share_of_atoms": 0.028, "formation_energy_eV_per_atom": -0.028, "structure_is_from": "the Materials Project"}], "energy_above_that_mixture_meV_per_atom": -22}, "notes_on_the_results": {"notes": ["The lowest orders that were compared lie within 1 meV per magnetic atom of each other, so in this method the crystal would order only below about 10 K, if at all, unless other pairs of spins couple more strongly.", "Through its 6 O, Cr shares corners with 6 Se. Through its 4 O, Se shares corners with 3 Cr. That count leaves out Cs.", "The formation energy is relative to bcc Cs, antiferromagnetic bcc Cr, trigonal Se and O₂ molecules.", "The CsCr₃O₈ in the mixture lies 7 meV per atom below a measured form, which is in space group Pnma (COD 1542252).", "Another structure of this formula, one from Alexandria in space group R-3, lies 2 meV per atom above the crystal, which counts as a tie, and has nearly the same volume.", "Without a U, the gap in r²SCAN of a compound with moments on an open d shell can be several times too narrow."]}, "run_times": {"relaxation_and_ground_state": ["r²SCAN single point, 5 runs: from 8 s (12 atoms, 75 k-points, light settings) to 26 s (24 atoms, 36 k-points, spin-polarised, light settings) on 4 vCPUs (Intel Xeon), summing to 81 s.", "r²SCAN single point, 5 runs (spin-polarised): from 5 s (12 atoms, 243 k-points) to 1.7 min (24 atoms, 128 k-points) on 16 vCPUs, summing to 2.4 min.", "r²SCAN relaxation (12 atoms, 48 k-points, spin-polarised, 6 steps): 6 s on 16 vCPUs (AMD EPYC).", "r²SCAN single point with band energies, 3 runs (24 atoms, 128 k-points, spin-polarised): from 44 s (bands at 15 k-points) to 2.0 min (bands at 108 k-points) on 16 vCPUs (Intel Xeon), summing to 3.9 min.", "Together these used 1.8 vCPU-hours."]}}